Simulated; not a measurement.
{"formula": "SrIrO3", "space_group": "Pnma", "property": "dilute substitutional solute", "of": {"solute": "Sc"}, "method": {"name": "r²SCAN supercell, relaxed in a fixed cell and corrected for its strain", "program": "dft", "known_error": "In pure non-magnetic metals, plain r²SCAN missed 22 measured heats of solution by 0.13 eV on average and up to 0.5, 32 changes of volume by 0.6 Å³ and up to 3.8, with transition metals' the worst, and 18 bindings with a vacancy by 0.07 eV and up to 0.2, and all three heats at saturation were 0.3 to 0.7 eV too high; no compound was checked; no magnet was checked in this functional."}, "notes": ["One atom of Sc took the place of one of Ir or Sr or O in a ferromagnetic supercell of 80 atoms that repeats every 11.2 Å, and the atoms were relaxed in the fixed cell. Each of four unlike sites was calculated.", "An element's sites are numbered in the order in which the structure lists them.", "The values leave out spin–orbit coupling.", "The remaining notes are on the crystal's structure and ground state.", "A real form can lie above another if it is made at high pressure or temperature. DFT can also misrank two forms, as r²SCAN puts rutile above anatase, and hcp Co above bcc.", "Without a U, r²SCAN can turn an insulating oxide or halide with moments into a metal.", "r²SCAN can give a metal moments that are too large, or that the real one lacks, and can choose the wrong order."], "caution": "The crystal's structure or ground state is in some doubt; see the notes after the results.", "structure": {"cell": {"a": 5.594, "b": 7.883, "c": 5.581}, "sites": [["Sr", "4c", 0.0381, 0.25, 0.4932], ["Ir", "4a", 0, 0, 0], ["O", "4c", 0.4874, 0.25, 0.5751], ["O", "8d", 0.208, 0.5385, 0.7078]], "relaxed_in": "r²SCAN", "starting_structure": "a calculated one from the Materials Project"}, "values": {"replaces": "Ir", "heat_of_solution_from_its_element_eV": -8.55, "chemical_potential_of_the_replaced_atom_for_that_heat_from_its_element_eV": 0.0, "heat_of_solution_at_saturation_eV": -0.44, "change_of_volume_Å3_per_solute_atom": 3.4}, "ground_state": {"method": "r²SCAN", "program": "dft", "energy_above_hull_meV_per_atom": 50, "magnetic_order": "ferromagnetic"}, "notes_on_the_results": {"notes": ["Its heat of solution on Ir is −8.55 eV, counted from hcp Sc (space group P6_3/mmc, ferromagnetic in r²SCAN, unlike the real metal; the moments lower that metal by about 40 meV per Sc atom), so dissolving it gives off heat. By these energies the host lies above a mixture of other phases, and so can't grow in equilibrium. The conditions that those would set stand in for its growth, with a chemical potential, counted from the element at 0 K, of 0.00 eV for Ir. The heat would be −6.28 eV on Sr, 0.21 eV on O2 and 0.29 eV on O1. At saturation the heat on Ir is −0.44 eV, with chemical potentials, counted from the elements at 0 K, of −8.10 eV for Sc and 0.00 eV for Ir, in equilibrium with elemental Ir, solid IrO₂ from the Materials Project, solid Sr₅Ir₃O₁₂ (structure by analogy) and solid Sr₂ScIrO₆ from the Materials Project. That heat depends on how stable solid Sr₅Ir₃O₁₂ really is, for which only a predicted structure was used. With little or no cost even then, it may dissolve far beyond the dilute limit, or form a compound that isn't listed. The host lies 39 meV per atom above its competing phases of other formulas, and is taken as level with them for the chemical potentials, which is a convention: setting them by the host and some of those phases could move a heat by many times that much.", "With the Sc on Ir, relaxing moves the nearest atoms: 6 O by 0.04 Å outwards. The Sc stays on the site, and as nearest neighbours has 6 O at 2.06 Å. By the cell's stress and the host's bulk modulus, each atom of Sc would swell the crystal by 3.4 Å³, or 27% of a mean atom's volume. The Sc has next to no moment. It changes the crystal's net moment by +0.26 μB.", "On Sr the Sc would change the volume by −6.6 Å³, and has 8 O at 2.16 to 2.85 Å. On O2 it would change the volume by +18.2 Å³, ends 1.60 Å off the site, and has 4 O at 2.00 to 2.29 Å.", "With the Sc on O1, a check fails. Of the 37 atoms over 5.1 Å away, it moves 1 by more than the 0.5 Å that is allowed. The largest such move is O's 0.66 Å, so the supercell may be too small for it, or the crystal unstable. That bears only on a much dearer site's figure.", "No site between the atoms was calculated. Each cell was relaxed again after the Sc had been pushed 0.3 Å off its place, so that no symmetry could hold it. That gained no more than 0.02 eV. A lower form may still have been missed. Zero-point motion and the entropy of vibrations are left out.", "The remaining notes are on the crystal's structure and ground state.", "The crystal lies 50 meV per atom above another structure of this formula, one built by analogy with a form of CaIrO₃, in space group Cmcm.", "The moments vanish in a run with spin–orbit coupling, so the magnetic order that is given may exist only without it."]}, "run_times": {"this_property": ["Choice of a supercell: 2 s on 16 vCPUs (AMD EPYC).", "r²SCAN single point (20 atoms, 576 k-points, spin-polarised): 1.7 min on 4 vCPUs (Intel Xeon 6975P-C).", "r²SCAN single point, 13 runs (spin-polarised): from 33 s (20 atoms, 576 k-points) to 7.2 min (80 atoms, 144 k-points) on 16 vCPUs (AMD EPYC), summing to 30 min.", "r²SCAN single point (80 atoms, 144 k-points, spin-polarised): 6.1 min on 32 vCPUs (AMD EPYC).", "r²SCAN relaxation in a fixed cell, 12 runs (80 atoms, 16 k-points, spin-polarised): from 92 s (5 steps) to 8.5 min (26 steps) on 16 vCPUs (AMD EPYC), summing to 36 min.", "Together these used 21 vCPU-hours.", "Its runs, timed or not, include those on the perfect crystal, but not any shared ones behind its elements' energies and its competing phases."]}}